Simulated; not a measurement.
{"guest": "H", "face": "γ-TiAl(110)", "about": "H in place of Al, from the face inwards. That bears on whether it gathers at the face of a growing film of TiAl, or is buried in it. The face was cut from the crystal with a = 2.81, c = 4.06 Å, with Al outermost. Its indices are those of the usual four-atom cell, whose a is √2 times that one. In r²SCAN+rVV10 a thinner clean slab has a lower magnetic state, which isn't used.", "method": "Plane-wave PAW DFT in VASP 6.6.1, with its usual datasets at 450 eV. rev-vdW-DF2 made the structures, from the proposals of the learned potential PET-MAD. RPBE, BEEF-vdW and r²SCAN+rVV10 are single points on those, with all lengths scaled to each one's own lattice. The face is an ideal one, in a small cell with no other defect, and energies are electronic unless they say otherwise. The slab is Al30Ti24, 11.2 Å thick with its lowest 18 atoms held, in a cell of 0.68 nm² by 24.7 Å. Its k-mesh is 3×3 for structures and 4×4 shifted for energies, which are extrapolated from a Gaussian smearing of 0.2 eV, and have a dipole correction. The slab's runs have no spin, and each state was tested for a magnet from one start in rev-vdW-DF2. Against rev-vdW-DF2's, lengths are +1.2% in RPBE, +0.4% in BEEF-vdW, +0.0% in r²SCAN+rVV10. The guest is counted from ½ H2, in the gas, and the atom that it replaces from solid Al, which needn't be in equilibrium with this compound.", "search": "One Al atom was replaced in each of 3 of its planes. At each site, PET-MAD relaxed 32 starts up to 1.5 Å off the site, and DFT the lowest one or two that stayed within 2.4 Å of it and left the other atoms on theirs. Any structure in which whole planes of the film had slid was set aside, even if lower, since these values are for the unfaulted film. The guest may be lower between the atoms, on top of the face, or where a neighbour has filled the site, none of which is sought here, and nor is any barrier.", "known_errors": ["Our check against measurements, mostly quoted ones, had only lone atoms in pure metals, with no halogen and only two on a lattice site. It added the interstitials' zero-point energies. For the deepest H's energy against the enthalpy of solution in the bulk, in 14 cases (H), rev-vdW-DF2 was off by a mean 0.11 eV (24% of their mean size), and by 21% in the changes between them, which met our mark. The first figure is 42% in RPBE, 52% in BEEF-vdW and 23% in r²SCAN+rVV10. For the face's state against the deepest, beside the enthalpy of segregation, in 15 cases (C, S, Si and H), rev-vdW-DF2 was off by a mean 0.29 eV (23% of their mean size), and by 56% in the changes between them, which missed our mark. The first figure is 25% in RPBE, 25% in BEEF-vdW and 30% in r²SCAN+rVV10. Those on a lattice site were off by 0.70 eV (50%) and 0.75 eV (79%), against measurements that we had marked beforehand as weak.", "In random samples, the differences between a case's states and tops moved by a mean 0.01 eV (1% of their mean size) and at most 0.10 eV, in 174 cases, with two more k-points each way in rev-vdW-DF2. Lone atoms' formation energies then moved by a mean 0.01 eV (1% of their mean size) and at most 0.14 eV, in 171 cases. The Bader charges' grid wasn't tested.", "Our DFT code, a second code with its own datasets, differed on the energies between states and tops by a mean 0.02 eV (1% of their mean size) and at most 0.14 eV, in 122 cases, and in r²SCAN+rVV10 by a mean 0.02 eV (1% of their mean size) and at most 0.15 eV, in 122 cases. It didn't repeat the formation energies.", "On lattice sites, a larger slab moved those differences in rev-vdW-DF2 by a mean 0.11 eV (13% of their mean size) and at most 0.53 eV, in 18 cases, and the formation energies by a mean 0.09 eV (5% of their mean size) and at most 0.59 eV, in 20 cases.", "Between the atoms, a larger slab moved those differences in rev-vdW-DF2 by a mean 0.08 eV (4% of their mean size) and at most 0.37 eV, in 9 cases, and the formation energies by a mean 0.05 eV (4% of their mean size) and at most 0.20 eV, in 9 cases.", "With three times the starts, on the same potential, 1 of 119 states and 1 of 15 tops were new or over 0.05 eV lower."], "sites": [{"site_under_the_outermost_atoms_Å": 0.0, "the_guest_lies": "at the side of the vacancy, whose own cost these energies include", "formation_energy_eV": {"rev-vdW-DF2": 0.69, "RPBE": 0.78, "BEEF-vdW": 0.78, "r²SCAN+rVV10": 0.77, "range": "0.09 eV, 12% of their mean size", "signs": "agree"}, "energy_over_that_at_5.5_Å_eV": {"rev-vdW-DF2": -1.3, "RPBE": -1.33, "BEEF-vdW": -1.45, "r²SCAN+rVV10": -1.46, "range": "0.16 eV, 12% of their mean size", "signs": "agree"}, "in_rev-vdW-DF2": {"move_off_the_site_Å": 2.3, "height_over_the_clean_face's_outermost_atoms_Å": -0.04, "nearest_neighbours_Å": {"Al": [1.84], "Ti": [1.93, 1.93]}, "bader_charge_e": -0.77, "largest_move_of_a_film_atom_Å": 0.09, "it_and_its_neighbours_Å": "H 0.00 0.00 -0.04; Al 1.74 0.60 0.04; Ti 0.23 -1.41 -1.33; Ti -0.69 1.26 -1.33"}}, {"site_under_the_outermost_atoms_Å": 2.7, "the_guest_lies": "at the side of the vacancy, whose own cost these energies include", "formation_energy_eV": {"rev-vdW-DF2": 2.06, "RPBE": 2.19, "BEEF-vdW": 2.31, "r²SCAN+rVV10": 2.32, "range": "0.26 eV, 12% of their mean size", "signs": "agree"}, "energy_over_that_at_5.5_Å_eV": {"rev-vdW-DF2": 0.07, "RPBE": 0.08, "BEEF-vdW": 0.08, "r²SCAN+rVV10": 0.1, "range": "0.03 eV, of values near zero", "signs": "agree"}, "in_rev-vdW-DF2": {"move_off_the_site_Å": 1.45, "height_over_the_clean_face's_outermost_atoms_Å": -2.78, "nearest_neighbours_Å": {"Ti": [2.02, 2.03, 2.05, 2.05]}, "bader_charge_e": -0.58, "largest_move_of_a_film_atom_Å": 0.13, "it_and_its_neighbours_Å": "H 0.00 0.00 -2.78; Ti 0.97 -1.13 -4.16; Ti 0.06 1.49 -4.16; Ti 1.00 -1.12 -1.39; Ti 0.06 1.50 -1.39"}}, {"site_under_the_outermost_atoms_Å": 5.5, "the_guest_lies": "at the side of the vacancy, whose own cost these energies include", "formation_energy_eV": {"rev-vdW-DF2": 1.99, "RPBE": 2.11, "BEEF-vdW": 2.24, "r²SCAN+rVV10": 2.22, "range": "0.25 eV, 12% of their mean size", "signs": "agree"}, "in_rev-vdW-DF2": {"move_off_the_site_Å": 1.45, "height_over_the_clean_face's_outermost_atoms_Å": -5.56, "nearest_neighbours_Å": {"Ti": [2.01, 2.01, 2.02, 2.02]}, "bader_charge_e": -0.58, "largest_move_of_a_film_atom_Å": 0.07, "it_and_its_neighbours_Å": "H 0.00 0.00 -5.56; Ti 0.96 -1.13 -4.20; Ti 0.05 1.48 -6.92; Ti 0.97 -1.13 -6.92; Ti 0.04 1.49 -4.20"}}], "run_times": ["rev-vdW-DF2 single points on a crystal at several volumes in VASP, 2 runs (1 to 2 atoms): 267 to 364 s each on 16 vCPUs (AMD EPYC, Intel Xeon).", "RPBE single points on a crystal at several volumes in VASP, 2 runs (1 to 2 atoms): 19 to 44 s each on 16 vCPUs (AMD EPYC).", "BEEF-vdW single points on a crystal at several volumes in VASP, 2 runs (1 to 2 atoms): 256 to 347 s each on 16 vCPUs (AMD EPYC, Intel Xeon).", "r²SCAN+rVV10 single points on a crystal at several volumes in VASP, 2 runs (1 to 2 atoms): 100 to 143 s each on 16 vCPUs (AMD EPYC).", "a search with the learned potential PET-MAD, 4 runs (54 atoms): 38 to 50 s each on 16 vCPUs (AMD EPYC, Intel Xeon).", "rev-vdW-DF2 relaxation of a slab in VASP, with the learned potential PET-MAD choosing the steps, 8 runs (54 atoms): 442 to 1,598 s each on 16 vCPUs (AMD EPYC, Intel Xeon).", "rev-vdW-DF2 single point on a slab in VASP, with Bader's charges by critic2, 4 runs (54 atoms): 619 to 703 s each on 16 vCPUs (AMD EPYC, Intel Xeon).", "RPBE, BEEF-vdW and r²SCAN+rVV10 single points on a slab in VASP, 4 runs (54 atoms): 2,292 to 3,691 s each on 16 vCPUs (AMD EPYC).", "rev-vdW-DF2 test for spin in VASP, 4 runs (54 atoms): 1,424 to 2,155 s each on 16 vCPUs (AMD EPYC, Intel Xeon).", "rev-vdW-DF2 relaxation of a molecule, and its single points in four functionals, in VASP (2 atoms): 132 s on 16 vCPUs (AMD EPYC)."]}